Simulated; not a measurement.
{"formula": "YZr2F11", "space_group": "Ibam", "property": "lattice thermal conductivity", "of": {"temperature_K": 300}, "method": {"name": "the phonons' Boltzmann equation with three-phonon, four-phonon and isotope scattering, and wave-like tunnelling between branches, on forces from r²SCAN", "program": "The DFT code, phono3py 4.13 and FourPhonon 1.3, with our own scripts for the force constants", "known_error": "In our tests near 300 K, some in PBEsol, crystals that were too anharmonic for this method or had imaginary modes came out at 0.3 to 4 times the measured value."}, "notes": ["The crystal is taken as perfectly ordered, and any mixing of its elements on one kind of site, as in a solid solution, would usually lower the conductivity, and greatly if their masses differ widely.", "An element's sites are numbered in the order in which the structure lists them.", "Wavevectors q are in the reciprocal axes of the conventional cell.", "The remaining notes are on the crystal's structure and ground state.", "The gap of a halide in r²SCAN is typically 25 to 35% too narrow, by our tests."], "caution": "Some of these results are doubtful; see the notes after them.", "structure": {"cell": {"a": 7.747, "b": 9.923, "c": 10.594}, "sites": [["Y", "4a", 0, 0, 0.25], ["Zr", "8j", 0.1369, 0.3184, 0], ["F", "4d", 0.5, 0, 0], ["F", "8j", 0.1286, 0.7174, 0], ["F", "16k", 0.101, 0.1804, 0.14], ["F", "16k", 0.2286, 0.0752, 0.3671]], "relaxed_in": "r²SCAN", "starting_structure": "a calculated one from the Alexandria database"}, "values": {"conductivity_W_per_m_K": null}, "ground_state": {"method": "r²SCAN", "program": "dft", "energy_above_hull_meV_per_atom": 9, "magnetic_order": "none"}, "notes_on_the_results": {"notes": ["The conductivity isn't settled, since at 300 K the calculated widths of its phonons are on average 8.4% of their frequencies, and we trust this perturbation theory only up to 8%. Without four-phonon scattering, whose calculated rates are unsure once they are so high, the mean width would be 5.2%. The fitted force constants give no imaginary phonon.", "The solution itself came to 1.36 W/(m K), as a mean over directions. That and the figures below may be far off, and count as no values. In our tests, crystals that were too anharmonic mostly came out at 0.4 to 0.9 times their measured conductivities, but CuI at 4 times. The force constants were fitted to the forces in 50 randomly displaced supercells, with Born charges found by perturbation theory with r²SCAN.", "By direction, the solution came to 1.56 W/(m K) along a, 1.57 along b and 0.93 along c.", "The heat capacity is 2.40 MJ/(m³ K). In displacements as large as classical thermal motion's, the cubic forces are 16% of the harmonic ones. The strongest bonds set that figure, which says little of a loosely held atom. Over all the modes, most of which carry little heat, the phonons' widths are on average 8.4% of their frequencies, and would be 5.2% without four-phonon scattering. Four-phonon collisions make 26% of the scattering of those that carry the heat.", "Half of the heat is carried by phonons below 78 cm⁻¹, and nine tenths below 273, in a spectrum that reaches 665. Half is carried by free paths of over 1.6 nm, in modes that hold 2.0% of the heat capacity. Half is carried by phonons that are faster than 2.3 km/s, and half by those that live longer than 0.78 ps. These medians follow whichever modes still carry the heat, so more scattering can raise them.", "By frequency, in steps of 50 cm⁻¹ from zero, the shares of the heat are 37, 22, 12, 9, 7, 5, 3 and 1%, with 5% above 400. By branch, counted from the lowest at each wavevector, the first 6 carry 6, 18, 13, 2, 7 and 3%, and the other 78 together 51%.", "These are the 8 modes with the largest shares of the heat on this mesh of 250 wavevectors, each with its number of equivalent wavevectors, its frequency, speed and lifetime, and their joint share: branch 2 at q = (0, 1/5, 0), ×2, 29 cm⁻¹, 4.2 km/s, 16 ps, 5.7%; branch 2 at q = (0, 0, 1/5), ×2, 23 cm⁻¹, 3.7 km/s, 20 ps, 4.8%; branch 3 at q = (1/5, 1/5, 0), ×4, 43 cm⁻¹, 3.7 km/s, 6.9 ps, 4.0%; branch 3 at q = (1/5, 0, 0), ×2, 36 cm⁻¹, 4.2 km/s, 8.3 ps, 4.0%; branch 1 at q = (0, 1/5, 1/5), ×4, 28 cm⁻¹, 3.0 km/s, 8.7 ps, 2.6%; branch 5 at q = (0, 1/5, 0), ×2, 46 cm⁻¹, 6.6 km/s, 3.0 ps, 2.6%; branch 7 at q = (1/5, 0, 1/5), ×4, 72 cm⁻¹, 6.1 km/s, 1.3 ps, 2.1%; branch 2 at q = (0, 1/5, 1/5), ×4, 36 cm⁻¹, 3.7 km/s, 4.2 ps, 2.0%. The modes nearest Γ also stand for the longer waves that the mesh misses, so their shares, and those of the lowest frequencies, depend on the mesh. The four-phonon rates are sampled at random, so the lifetime and share of a mode that is scattered mostly that way can be far off.", "It would be 33% higher without four-phonon scattering, the same with one isotope of each element, and the same by relaxation times, which treat every collision as resisting the flow. Tunnelling between modes gives 50% of it, or 0.68 W/(m K), which is left out of the shares of the heat above. Our own correction for the longest sound waves, which phono3py's mesh samples poorly, gives 7% of the conductivity. In grains of 100 nm, whose walls scatter every phonon, it is 1.28 W/(m K), or 94% as much. That includes 0.68 W/(m K) of tunnelling, which was calculated again with the walls' scattering added to the modes' widths. Of the heat in those grains, tunnelling aside, half is carried below 88 cm⁻¹ and nine tenths below 288, and the lowest three branches carry 31%. With tunnelling, the conductivity within such a grain is 1.50 W/(m K) along a, 1.47 along b and 0.86 along c. Tunnelling isn't calculated again for the mean values without four-phonon scattering and with one isotope of each element, but is held at 0.68 W/(m K).", "By the fitted force constants, the lowest optical mode at Γ is 26 cm⁻¹, with 94% of its kinetic energy on F (60% on F3 and 19% on F4); and the lowest mode of the waves that double the cell, at q = (1/2, 1/2, 0), is 35 cm⁻¹, with 94% of its kinetic energy on F (36% on F3 and 26% on F1). Under 40 cm⁻¹ the fit can be off by tens of cm⁻¹, and can hide a weak instability. A mode can be low because its atoms are heavy, so these shares needn't show which atom is held most loosely.", "At 300 K its phonons are strongly damped. Heat then also shifts their frequencies, which is left out, and can change the value by a third or more.", "A separate calculation of its harmonic spectrum, by frozen waves, found no imaginary mode at its own wavevectors."]}, "run_times": {"this_property": ["Drawing of randomly displaced supercells: 2 s on 4 vCPUs (AMD EPYC).", "r²SCAN single point, 54 runs: from 8 s (84 atoms, 4 k-points) to 45 s (140 atoms, 2×2×2 k-mesh) on 16 vCPUs (AMD EPYC), summing to 13 min.", "r²SCAN DFPT permittivity and Born charges with their ground state (28 atoms, 3×3×3 k-mesh, further k-points of its own for the field's response): 17 s on 16 vCPUs (AMD EPYC).", "phono3py and FourPhonon, phonon Boltzmann transport with three-phonon scattering and randomly sampled four-phonon processes, after a fit of force constants to given forces (28 atoms, 250 three-phonon q-points): 6.6 min on 16 vCPUs (AMD EPYC).", "Together these used 5.3 vCPU-hours."]}}